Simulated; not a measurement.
{"formula": "Ta6Zn7", "space_group": "R-3m", "property": "orbital make-up of the electronic states", "method": {"name": "r²SCAN, with Löwdin's projections of the states", "program": "our DFT code", "known_error": "In our tests on 61 crystals, our DFT code and VASP agreed within 0.05 eV on a centre and 1 point on a share nine times in ten, but another choice of orbitals often changes a share by 10 to 60% of itself, and typically moves a centre by 0.1 eV, or by 0.3 for an early metal's d and 0.7 for a metal's p."}, "notes": ["Our DFT code projects the states on free atoms' orbitals, made orthogonal by Löwdin's method, and our own script averages over energy, so counts and shares are approximate.", "A shell's centre is the mean energy of the middle 80% of its filled states, over all its element's atoms, and its marks are the means around their 10% and 90% points. Its count includes its share of the bonds, so a formally empty shell has one too.", "In our tests against measurement (in arXiv:1505.05245 and arXiv:2007.11150), r²SCAN put the d states of Zn and Cd 1.6 to 3.2 eV too high.", "Energies are from the Fermi level, and states are counted down to −17 eV. A shell may have gaps between its marks, so its centre is a mean and needn't be a level. Weight in a distant band can pull a mark far out, and the centre too.", "Densities of states are of both spins, and are converged to about 5%, except beside narrow peaks and in dips. Those at the Fermi level are averaged over about 0.1 eV, so beside a steep edge they take in its tail.", "The rest of the states lies in shells that aren't named, such as most elements' outer s, or in no orbital, as between the atoms. Most metals' empty p shells aren't projected on, so their neighbours' counts and shares take in part of that weight.", "These states are calculated without spin–orbit coupling, which would split Ta 5d."], "values": {"filled_shells": {"Ta 5d": {"electrons_per_atom": 4.4, "centre_eV": -1.9, "lower_mark_eV": -5.1, "upper_mark_eV": -0.5}, "Zn 3d": {"electrons_per_atom": 9.9, "centre_eV": -7.46, "lower_mark_eV": -8.1, "upper_mark_eV": -6.9}}, "states_at_the_fermi_level_per_eV_per_atom": 0.33, "mean_states_per_eV_per_atom_in_ranges_from_the_fermi_level": {"−1.5 to 0 eV": 0.79, "−0.3 to 0 eV": 0.46, "0 to 0.3 eV": 0.46, "0 to 1.5 eV": 0.39}, "shares_at_the_fermi_level_percent": {"Ta 5d": 79, "Zn 3d": 3, "the rest": 18}, "states_at_the_fermi_level_per_eV_per_atom_of_its_element": {"Ta 5d": 0.56, "Zn 3d": 0.016}}, "structure": {"cell": {"a": 5.016, "c": 27.309}, "sites": [["Ta", "6c", 0, 0, 0.1648], ["Ta", "6c", 0, 0, 0.3506], ["Ta", "6c", 0, 0, 0.4544], ["Zn", "3a", 0, 0, 0], ["Zn", "18h", 0.1641, 0.8359, 0.7419]], "relaxed_in": "r²SCAN", "starting_structure": "a calculated one from the Materials Project"}, "ground_state": {"method": "r²SCAN", "program": "our DFT code", "energy_above_hull_meV_per_atom": 0, "magnetic_order": "none"}, "notes_on_the_results": {"notes": ["Within 1.5 eV of the Fermi level the density of states, per eV and atom and averaged over about 0.1 eV, is highest (1.01) at the lower end of that range. Within 1.5 eV of the Fermi level it is lowest (0.24) at +1.10 eV."]}, "run_times": {"this_property": ["Our DFT code, r²SCAN single point with density of states (13 atoms, 8×8×8 k-mesh, 15×15×15 k-mesh for the density of states): 36 s on 16 vCPUs (AMD EPYC)."]}}